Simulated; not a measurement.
{"formula": "Ba5P4", "space_group": "Cmce", "property": "surface energy and band edges", "of": {"face": "(1 1 0)", "termination": "P, with Ba at 0.10 Å beneath it as cut"}, "method": {"name": "r²SCAN+rVV10 on a slab", "program": "dft"}, "notes": ["The cut breaks 17.9 Ba–P (3.20 to 3.72 Å) bonds per nm², for the two new faces together.", "The slab is bare and stoichiometric. A learned potential (PET-OMat) chose its cut and starting positions, from which r²SCAN+rVV10 relaxed it, with its middle held.", "The remaining notes are on the crystal's structure and ground state.", "The gap in r²SCAN+rVV10 is typically 20 to 30% too narrow, by our tests."], "caution": "Some of these results are doubtful; see the notes after them.", "structure": {"cell": {"a": 16.526, "b": 8.346, "c": 8.429}, "sites": [["Ba", "4a", 0, 0, 0], ["Ba", "16g", 0.1471, 0.1686, 0.3359], ["P", "8d", 0.1975, 0, 0], ["P", "8f", 0, 0.0977, 0.5961]], "relaxed_in": "r²SCAN+rVV10", "starting_structure": "a calculated one from the Materials Project", "slab": {"atoms": 36, "thickness_A": 14.9, "surface_cell": {"a": 8.43, "b": 9.26, "gamma": 90.0}}}, "values": {"surface_energy_J_per_m2": null, "ionisation_energy_eV": null, "electron_affinity_eV": null}, "ground_state": {"method": "r²SCAN+rVV10", "program": "dft", "energy_above_hull_meV_per_atom": 0, "magnetic_order": "none"}, "notes_on_the_results": {"notes": ["More than 3.5 Å below the face, neighbouring atoms move 0.6 Å against each other as the slab relaxes, so it may no longer be a piece of this crystal. So its figures are unreliable, and none is given as a value."], "on_the_method": {"known_error": "None applies, since it gives no value."}}, "run_times": {"this_property": ["The learned potential PET-OMat, first guess at the structure, which DFT may not use (18 atoms): 14 s on 4 vCPUs (AMD EPYC).", "The learned potential PET-OMat, screening and relaxations of candidate slabs, 3 runs (at most 128 atoms): from 41 s (1 face) to 5.0 min (13 faces) on 16 vCPUs (Intel Xeon), summing to 7.7 min.", "r²SCAN+rVV10 relaxation in a fixed cell, 5 runs (cell with vacuum): from 25 s (36 atoms, 4 k-points, 5 steps) to 68 s (54 atoms, 9 k-points, 6 steps) on 16 vCPUs (AMD EPYC), summing to 3.2 min.", "r²SCAN+rVV10 single point, 7 runs: from 9 s (18 atoms, 4×4×4 k-mesh) to 45 s (54 atoms, 16 k-points, cell with vacuum) on 16 vCPUs (AMD EPYC), summing to 3.0 min.", "r²SCAN+rVV10 single point, 3 runs: from 17 s (18 atoms, 36 k-points) to 38 s (36 atoms, 4 k-points, cell with vacuum) on 4 vCPUs (AMD EPYC), summing to 91 s.", "r²SCAN+rVV10 single point with band energies, 2 runs (54 atoms, 16 k-points, cell with vacuum): 80 s (bands at 16 k-points) and 1.8 min (bands at 15 k-points) on 16 vCPUs (AMD EPYC).", "r²SCAN+rVV10 single point with band energies, 2 runs (18 atoms, bands at 1 k-point): 13 s (36 k-points) and 13 s (3×3×3 k-mesh) on 4 vCPUs (AMD EPYC).", "HSE06 single point with band energies (18 atoms, 36 k-points, bands at 5 k-points): 35 s on 32 vCPUs (AMD EPYC).", "HSE06 single point, 2 runs (36 atoms, 4 k-points, cell with vacuum): 7.8 to 13 min each on 16 vCPUs (AMD EPYC).", "Together these used 11 vCPU-hours.", "These runs were for 3 cuts of its faces together."]}}